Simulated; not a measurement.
{"formula": "La3AuZn3", "space_group": "Imm2", "property": "relaxed structure and formation energy", "method": {"name": "r²SCAN", "program": "our DFT code", "known_error": "On alloys and other crystals with few anions or none in our tests, it missed measured formation enthalpies by 0.05 eV per atom and volumes by 1.5% on average. Its competing phases and elements may have used any of our builds. Put on one zero, their energies agreed within 0.13 meV per atom in nine of ten, but about one magnetic run in fifty ended in another state."}, "notes": ["A learned potential took the relaxation's first steps, and DFT finished it. No distortion of lower symmetry was looked for, except any that an order of spins or orbitals brings, so the crystal may be unstable against one.", "The values with spin–orbit coupling rest on a further run, with no atom moved. All the others leave it out. In our tests on six compounds, our DFT code and VASP differed by 0.01 eV per atom on average in the coupling's effect on the formation energy.", "The hull is built from a list of measured and predicted phases of these elements, in the same method. Most of those were relaxed by a learned potential and then loosely by DFT, which in a few left the potential's cell as it was.", "In our tests the cohesive energies of 22 transition metals missed by 0.4 eV per atom on average, and a compound carries its elements' errors in proportion.", "The states at the Fermi level are averaged over about 0.1 eV.", "A label such as La1 counts that element's sites, in the structure's order.", "The formation energy is relative to double hcp La, fcc Au and hcp Zn.", "Our list of phases has no other structure of this formula, so none was compared."], "caution": "Some of these results are doubtful; see the notes after them.", "values": {"formation_energy_eV_per_atom": -0.473, "energy_above_hull_meV_per_atom": 50, "cohesive_energy_eV_per_atom": 3.28, "band_gap_eV": 0.0, "states_at_fermi_level_per_eV_per_atom": 0.9, "unenhanced_sommerfeld_coefficient_mJ_per_K2_per_mol_of_atoms": 2.12, "density_g_per_cm3": 7.56, "volume_Å3_per_atom": 25.4, "magnetic_order": "none", "kind_of_order_is_decided_in_this_method": false, "list_of_orders": [{"order": "parallel spins", "energy_meV_per_magnetic_atom": 0}, {"order": "no moments", "energy_meV_per_magnetic_atom": 2.1}], "formation_energy_with_spin_orbit_eV_per_atom": -0.483, "band_gap_with_spin_orbit_eV": 0.0, "states_at_fermi_level_with_spin_orbit_per_eV_per_atom": 0.89, "dimensions_of_bonding": 3, "is_polar": true, "nearest_neighbours_Å": {"Au–Zn": 2.67, "Zn–Zn": 2.68, "La–Zn": 3.13, "La–Au": 3.16}, "neighbours": {"La1": "5 Zn (4 at 3.15 and 1 at 3.60 Å), 2 Au at 3.16 Å and 6 La (2 at 3.81 and 4 at 3.88 Å)", "La2": "7 Zn (2 at 3.13, 4 at 3.19 and 1 at 3.49 Å) and 6 La (2 at 3.81 and 4 at 3.88 Å)", "La3": "4 Au at 3.24 Å, 8 Zn (4 at 3.30, 2 at 3.36 and 2 at 3.37 Å) and 2 La at 3.81 Å", "Au": "3 Zn (1 at 2.67 and 2 at 2.75 Å) and 6 La (2 at 3.16 and 4 at 3.24 Å)", "Zn1": "2 Au at 2.75 Å (113° apart) and 7 La (4 at 3.15, 2 at 3.36 and 1 at 3.49 Å)", "Zn2": "2 Zn at 2.68 Å (118° apart) and 7 La (4 at 3.19, 2 at 3.37 and 1 at 3.60 Å)", "Zn3": "1 Au at 2.67 Å, 2 Zn at 2.68 Å and 6 La (2 at 3.13 and 4 at 3.30 Å)"}, "shortest_distances_of_other_pairs_Å": {"Au–Au": 3.81}, "lowest_mixture_of_other_formulas": [{"formula": "LaZn2", "space_group": "Imma", "share_of_atoms": 0.429, "formation_energy_eV_per_atom": -0.4, "structure_is_from": "the Materials Project"}, {"formula": "LaAu", "space_group": "Cmcm", "share_of_atoms": 0.286, "formation_energy_eV_per_atom": -0.9, "structure_is_from": "the Materials Project"}, {"formula": "LaZn", "space_group": "Pm-3m", "share_of_atoms": 0.286, "formation_energy_eV_per_atom": -0.329, "structure_is_from": "the Materials Project"}], "energy_above_that_mixture_meV_per_atom": 50}, "structure": {"cell": {"a": 3.81, "b": 4.597, "c": 20.301}, "sites": [["La", "2a", 0, 0, 0], ["La", "2a", 0, 0, 0.3778], ["La", "2b", 0, 0.5, 0.1859], ["Au", "2b", 0, 0.5, 0.6239], ["Zn", "2a", 0, 0, 0.5495], ["Zn", "2a", 0, 0, 0.8228], ["Zn", "2b", 0, 0.5, 0.7553]], "relaxed_in": "r²SCAN", "before_relaxation": {"source": "a calculated one from the Alexandria database", "space_group": "Imm2", "cell": {"a": 3.798, "b": 4.616, "c": 20.44}, "sites": [["La", "2a", 0, 0, 0], ["La", "2a", 0, 0, 0.3804], ["La", "2b", 0, 0.5, 0.1875], ["Au", "2b", 0, 0.5, 0.6253], ["Zn", "2a", 0, 0, 0.5495], ["Zn", "2a", 0, 0, 0.8254], ["Zn", "2b", 0, 0.5, 0.7573]]}}, "notes_on_the_results": {"notes": ["The magnetic order is undecided, since the lowest states are too close to rank with confidence. One of them has a net moment of 0.4 μB per formula unit, and the values are for another.", "This is the lowest state found from seven collinear starts. The list's distances and energies, per magnetic atom, are from rougher runs with fewer k-points, on the structure relaxed from parallel spins. With the two compared states relaxed and with the full k-points, this state lies 0.4 meV per magnetic atom below parallel spins. The atoms that count as magnetic here are 2/3 of the La."]}, "run_times": {"relaxation_and_ground_state": ["The learned potential PET-MAD, first guess at the structure, which DFT may not use (7 atoms): 13 s on 4 vCPUs (AMD EPYC).", "Our DFT code, r²SCAN single point, 8 runs (7 atoms): from 14 s (200 k-points, light settings) to 90 s (192 k-points, spin-polarised, light settings) on 4 vCPUs (AMD EPYC), summing to 5.7 min.", "Our DFT code, r²SCAN single point, 5 runs (spin-polarised): from 28 s to 56 s (both of those: 14 atoms, 100 k-points, light settings) on 16 vCPUs (AMD EPYC), summing to 3.7 min.", "Our DFT code, r²SCAN relaxation, 2 runs (7 atoms): 22 s (560 k-points, 4 steps) and 47 s (200 k-points, spin-polarised, 6 steps) on 16 vCPUs (AMD EPYC).", "Our DFT code, r²SCAN relaxation (7 atoms, 200 k-points, 4 steps): 27 s on 4 vCPUs (AMD EPYC).", "Our DFT code, r²SCAN single point with band energies (7 atoms, 240 k-points, bands at 239 k-points): 19 s on 16 vCPUs (AMD EPYC).", "Our DFT code, r²SCAN single point with density of states (7 atoms, 144 k-points, 1,152-point k-mesh for the density of states): 14 s on 16 vCPUs (AMD EPYC).", "Our DFT code, r²SCAN+SOC single point with density of states (7 atoms, 144 k-points, 1,152-point k-mesh for the density of states): 41 s on 16 vCPUs (AMD EPYC).", "Together these used 2.0 vCPU-hours."]}}